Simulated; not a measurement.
{"formula": "AlCrS3", "space_group": "Cmc2_1", "property": "dielectric response", "method": {"name": "r²SCAN+rVV10 finite displacements for the vibrations and the Born charges, by forces and Berry phases, and PBEsol+U (U = 2.8 eV on Cr) perturbation theory for the electronic permittivity, at 0 K, in its magnetic order", "program": "dft", "known_error": "In our tests on magnetic insulators, nearly all with a U, PBEsol's electronic permittivity on its own structures was typically 17% above the measured one (17 crystals, whose mean errors ran from 5 to 40%), and in CrN, where it stood in as it does here, both permittivities were about 35% above those of one measured film, but no tested crystal was made of layers or chains."}, "notes": ["The indices and the reflectance, at normal incidence, hold well below the gap and above the vibrations, and the polarisability is by Clausius and Mossotti's relation. A single permittivity is a mean over directions, and the single index and the reflectance follow from the mean electronic permittivity. The principal indices are listed lowest first, and the birefringence is their spread.", "Tensors have x along a and y in the plane of a and b, and a Born tensor is that of the atom at its site's listed position, with a row for each direction of the field. An element's sites are numbered in the structure's order.", "The listed frequencies are harmonic, at Γ and transverse, with each degenerate set given once. Stability away from Γ wasn't calculated.", "The static permittivity is for a cell that keeps its shape, so it leaves out any part from a piezoelectric strain.", "The remaining notes are on the crystal's structure and ground state.", "Without a U, the gap in r²SCAN+rVV10 of a compound with moments on an open d shell can be several times too narrow.", "r²SCAN+rVV10 can choose the wrong magnetic order, or give one to a crystal that really has none."], "caution": "Some of these results are doubtful; see the notes after them.", "structure": {"cell": {"a": 3.596, "b": 18.402, "c": 5.832}, "sites": [["Al", "4a", 0, 0.1182, 0], ["Cr", "4a", 0, 0.3282, 0.0683], ["S", "4a", 0, 0.1111, 0.3778], ["S", "4a", 0, 0.2253, 0.8021], ["S", "4a", 0, 0.4324, 0.3334]], "relaxed_in": "r²SCAN+rVV10", "starting_structure": "a calculated one from the Alexandria database"}, "values": {"static_permittivity": 9.98, "electronic_permittivity": 7.72, "ionic_permittivity": 2.26, "refractive_index": 2.78, "principal_refractive_indices": [2.512, 2.88, 2.926], "birefringence": 0.414, "reflectance_below_the_gap": 0.222, "electronic_polarisability_Å3_per_formula_unit": 15.9, "static_permittivity_tensor": [[10.8, 0, 0], [0, 7.24, 0], [0, 0, 11.9]], "electronic_permittivity_tensor": [[8.29, 0, 0], [0, 6.31, 0], [0, 0, 8.56]], "born_charges_e": [{"site": "Al", "mean": 2.5, "tensor": [[2.54, 0, 0], [0, 1.49, -0.02], [0, -0.19, 3.46]]}, {"site": "Cr", "mean": 2.09, "tensor": [[2.64, 0, 0], [0, 1.32, 0.32], [0, 0.51, 2.32]]}, {"site": "S1", "mean": -1.6, "tensor": [[-1.87, 0, 0], [0, -0.63, -0.53], [0, -0.42, -2.3]]}, {"site": "S2", "mean": -1.46, "tensor": [[-1.41, 0, 0], [0, -1.22, -0.31], [0, -0.65, -1.76]]}, {"site": "S3", "mean": -1.53, "tensor": [[-1.9, 0, 0], [0, -0.96, -0.28], [0, -0.34, -1.72]]}], "infrared_active_frequencies_cm-1": [85, 106, 148, 154, 160, 207, 215, 240, 251, 278, 299, 304, 315, 326, 329, 369, 375, 428, 436, 445, 507, 508], "permittivity_that_each_adds": [0.01, 0.0, 0.03, 0.08, 0.06, 0.03, 0.0, 0.12, 0.0, 0.05, 0.15, 0.02, 0.39, 0.0, 0.46, 0.02, 0.02, 0.14, 0.0, 0.3, 0.0, 0.36], "other_optical_frequencies_cm-1": [83, 158, 251, 313, 445], "highest_polar_longitudinal_frequency_cm-1": 543}, "ground_state": {"method": "r²SCAN+rVV10", "program": "dft", "energy_above_hull_meV_per_atom": 13, "magnetic_order": "ferromagnetic"}, "notes_on_the_results": {"notes": ["Those differ slightly, which adds to the error of any difference between the runs, and can by itself fail a check.", "Perturbation theory here doesn't take r²SCAN with spin, so the electronic permittivity is PBEsol+U's, on the same structure. HSE06 gave no electronic permittivity. The response to a field didn't converge with the k-points of our usual mesh, and no finer one was run. So PBEsol stood in for HSE06, with a U of 2.8 eV on Cr. In our tests PBEsol+U's value was 8 to 34% above HSE06's in seven magnets, and 81% in one with a narrow gap, so it doesn't compare well with another crystal's in HSE06.", "Light that passes straight through the layers has indices of 2.880 and 2.926, which differ by 0.045.", "For a field straight across the layers the static permittivity is 7.24. Of the 2.26 that the ions add to the mean permittivity, 0.46 comes from the vibration at 329 cm⁻¹ (kinetic energy 51% Cr and 49% S), 0.39 from that at 315 cm⁻¹ (70% S and 21% Cr) and 0.36 from that at 508 cm⁻¹ (60% Al and 40% S). The lowest vibration that adds 0.1 or more is at 240 cm⁻¹ (67% S and 27% Cr), and adds 0.12. The polar vibrations' mean frequency, weighted by what each adds and taken over inverse squares, is 309 cm⁻¹. That leaves out those under 154 cm⁻¹, which together add only 0.04.", "The lowest optical vibration's kinetic energy is 51% S, 25% Al and 24% Cr, and the highest one's 60% Al and 40% S.", "With so narrow a gap the electronic permittivity can be far off.", "For comparison, the crystal was relaxed again and calculated wholly in PBEsol, with a U of 2.8 eV on Cr, without dispersion forces. Its volume there is 0.7% larger. Its gap on the k-mesh is then 1.00 eV. That gives a mean electronic permittivity of 7.53 and a static one of 9.50, with the lowest vibration at 75 cm⁻¹. That relaxation, and any run in PBEsol with phonons or Berry phases, count in this record's times, but not in its values.", "A separate calculation in HSE06, on the structure that is given, and free to go on to a finer k-mesh, gave a mean electronic permittivity of 6.19.", "The remaining notes are on the crystal's structure and ground state.", "The crystal lies 13 meV per atom above another structure of this formula, one built by analogy with a form of GaCrSe₃, in space group Pnma."]}, "run_times": {"this_property": ["r²SCAN+rVV10 finite-difference Γ-point phonons with their ground state (10 atoms, 135 k-points, spin-polarised): 2.5 min on 16 vCPUs (Intel Xeon).", "r²SCAN+rVV10 single point with Berry-phase polarisation, 21 runs (10 atoms, 320 k-points, spin-polarised): 8 to 50 s each on 16 vCPUs, summing to 6.5 min.", "HSE06 single point (10 atoms, 20 k-points, spin-polarised): 12 s on 16 vCPUs (Intel Xeon).", "HSE06 DFPT permittivity and Born charges with their ground state (10 atoms, 20 k-points, spin-polarised): 11 min on 16 vCPUs (Intel Xeon).", "PBEsol+U single point, 2 runs (10 atoms, spin-polarised): 13 s (60 k-points) and 34 s (240 k-points) on 4 vCPUs.", "PBEsol+U single point with band energies, 2 runs (10 atoms, 240 k-points, spin-polarised): 14 s (bands at 63 k-points) and 24 s (bands at 135 k-points) on 16 vCPUs.", "PBEsol+U single point with band energies, 3 runs (10 atoms, 240 k-points, spin-polarised): from 31 s to 34 s (both of those: bands at 26 k-points) on 4 vCPUs, summing to 99 s.", "PBEsol+U DFPT permittivity and Born charges with their ground state (10 atoms, 20 k-points, spin-polarised): 34 s on 4 vCPUs (AMD EPYC).", "PBEsol+U DFPT permittivity and Born charges with their ground state (10 atoms, 120 k-points, further k-points of its own for the field's response, spin-polarised): 29 s on 16 vCPUs (Intel Xeon).", "PBEsol+U relaxation, 2 runs (10 atoms, spin-polarised): 12 s (240 k-points, 2 steps) and 14 s (135 k-points, 8 steps) on 16 vCPUs (AMD EPYC).", "PBEsol+U DFPT Γ-point phonons, permittivity and Born charges with their ground state (10 atoms, 120 k-points, further k-points of its own for the field's response, spin-polarised): 58 s on 16 vCPUs (Intel Xeon).", "Together these used 6.3 vCPU-hours."]}}